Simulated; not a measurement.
{"formula": "RuPt2", "space_group": "I4/mmm", "property": "Bader charges", "method": {"name": "r²SCAN, with Bader's analysis of the density", "program": "our DFT code", "known_error": "In our tests on over 100 crystals, our DFT code's and VASP's mean charges of an element differed by 0.01 e in the median, and by about 0.3 e at most, in perchlorates, where our DFT code's match a calculation with all the electrons."}, "notes": ["A Bader charge is not an oxidation state: in a salt it's usually smaller, and in an alloy it also counts how the atoms share the space.", "Our own script averages the atoms' charges, and gives any maximum of the density on a bond between two like atoms of a non-metal or metalloid to those atoms.", "Electrons between the atoms, as in an electride, count as an atom's unless the density has a maximum there.", "The values leave out spin–orbit coupling.", "The remaining notes are on the crystal's structure and ground state.", "The magnetic orders were compared without spin–orbit coupling, which is strong on Ru, and can change which is lowest."], "caution": "The crystal's structure or ground state is in some doubt; see the notes after the results.", "values": {"mean_charges_e": {"Ru": 0.42, "Pt": -0.21}, "mean_basin_volumes_Å3": {"Ru": 12.9, "Pt": 15.6}}, "structure": {"cell": {"a": 2.734, "c": 11.803}, "sites": [["Ru", "2a", 0, 0, 0], ["Pt", "4e", 0, 0, 0.3398]], "relaxed_in": "r²SCAN", "starting_structure": "a calculated one from the Alexandria database"}, "ground_state": {"method": "r²SCAN", "program": "our DFT code", "energy_above_hull_meV_per_atom": 28, "magnetic_order": "antiferromagnetic", "kind_of_order_is_decided_in_this_method": false}, "notes_on_the_results": {"notes": ["The remaining notes are on the crystal's structure and ground state.", "The magnetic order is undecided, since the lowest states are too close to rank with confidence. DFT often gives a metal weak moments that the real one lacks, so this one's may not be real.", "Spin–orbit coupling takes the ground state's largest spin moment from 0.37 to 0.25 μB."]}, "run_times": {"this_property": ["Our DFT code, r²SCAN single point with Bader charges (6 atoms, 2,304 k-points, spin-polarised): 34 s on 16 vCPUs (Intel Xeon)."]}}